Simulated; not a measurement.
{"step": "CHNH2* → CNH2* + H*", "face": "ZrSi₂(021)", "about": "Part of a network of reactions for the thermal atomic layer deposition of ZrSi2 on itself. The slab was cut from the crystal at rev-vdW-DF2's lattice (a = 3.698, b = 14.789, c = 3.674 Å), and is 8.9 Å thick, with its lowest 56% of atoms held and Si outermost. In rev-vdW-DF2 it had the lowest surface energy, by only 2.8%, of 36 endings of 9 low-index faces that aren't polar, each in its smallest cell, at chemical potentials midway between those of the film's equilibria with its two neighbouring solids. In rev-vdW-DF2's tests of this slab with Cl, CO and an adatom, a finer k-mesh than the energies' moved an energy of adsorption by up to 0.02 eV (1.3%), a wider cell (where the site was the same) by 0.03 eV (2.3%), and more held layers by 0.10 eV (7.1%), where the percentages are of those energies' mean size. By rev-vdW-DF2's static energies this ending would take up more Si even at the film's Si-poor limit, so a lone fragment here binds to a face that would probably be partly covered.", "method": "Plane-wave PAW DFT in our DFT code. rev-vdW-DF2 made the structures and vibrations, from starts that learned potentials proposed, and r²SCAN+rVV10, optB88-vdW and RPBE are single points on those structures. optB88-vdW is close kin to rev-vdW-DF2, so their agreement shows little, and RPBE has no dispersion, so it binds large fragments too weakly. A star marks what is adsorbed. Each fragment is alone in its cell on a clean face, where a film that grows is crowded and rough. Energies are electronic, with no zero-point energy unless they say so. The slab is Zr18Si36, with its lowest 30 atoms held, in a cell of 0.92 nm² by 25 Å, with a dipole correction. Its k-mesh is 2×2 shifted for structures and 3×3 for energies, which are extrapolated from a Gaussian smearing of 0.2 eV. Each energy had a search for lower electronic states. rev-vdW-DF2's also tested for a magnet, and the other methods have spin only where it found one. Wavenumbers are with the slab held still, so by the reduced mass the stretch of a bond to one of its atoms is too low, by up to about half where that atom is much the lighter. Reactants and products are each at their lowest found, and apart, from runs that aren't among those timed here. Atoms count as bonded within 1.22 times the sum of their covalent radii plus 0.1 Å, and hollows of different stacking aren't told apart.", "search": "The learned potential PET-MAD began 18 scans and 40 guesses with the bonds half made, and refined the lowest, which it also tried at 24 other places. Another learned potential climbed from 32 copies of the lowest tops. DFT tried 1 of the lowest paths, and a lower one may exist. Moves between sites and conformers are taken to be faster than the step. One calculator jumped between all these structures, which is the likely cause of any warning on its trajectory's energy.", "known_errors": ["Against 15 barriers of small molecules on Ru, Rh, Ir and NiAl, derived from measurements (three are those of functionals that match molecular beams, one of them RPBE), the mean absolute error was 0.41 eV (46% of the mean size) in rev-vdW-DF2, 0.50 (55%) in r²SCAN+rVV10, 0.35 (39%) in optB88-vdW and 0.16 (18%) in RPBE. On average rev-vdW-DF2 put the 7 from the gas 0.56 eV (77%) too low, the 5 splittings on the surface 0.29 eV (31%) too low and the 3 recombinations 0.28 eV (22%) too high. In rev-vdW-DF2, 29 differences between them of over 0.2 eV (0.87 on average) were 58% off, and 86% had the right sign. So rev-vdW-DF2 missed our pass mark (0.2 eV and 25%, with differences under 50% off and 85% right in sign). RPBE met it. Trends between faces are barely tested. No measured case had a halogen, a precursor or a large ligand, or was on Mo or a silicide.", "A random 162 steps were searched again on PET-MAD alone, about three times as hard and from another seed. In rev-vdW-DF2 its top was over 0.1 eV lower (about 14% of a typical barrier) in 24, and that much higher in 11. Only 10 of the lower ones were converged saddles that lead to the products, and those were at most 0.5 eV lower.", "As a test of the program alone, VASP made r²SCAN+rVV10 single points on the same structures for 1099 steps of smaller fragments without spin. Its barriers differed from our DFT code's by a mean 0.004 eV (0.6% of their mean size), and by at most 0.03."], "outcome": "The top is a saddle that was converged on DFT's forces, with a negative curvature along its mode. DFT relaxations from its two sides gave the structures before and after it. Those could stop at 0.05 eV/Å, so either may be a shelf and no true minimum.", "top_above_the_reactants_eV": {"rev-vdW-DF2": 0.96, "r²SCAN+rVV10": 1.11, "optB88-vdW": 1.0, "RPBE": 1.07, "range": "0.15 eV, 14% of their mean size (0.15 eV without RPBE)"}, "reaction_energy_eV": {"rev-vdW-DF2": 0.27, "r²SCAN+rVV10": 0.34, "optB88-vdW": 0.27, "RPBE": 0.39, "range": "0.12 eV, 38% of their mean size (0.07 eV without RPBE)", "signs": "agree"}, "rates": {"about": "By transition-state theory, at kT/h over the highest in free energy of the top and the two sides, with no tunnelling, diffusion or count of equivalent paths. Where two fragments meet, a constant is per site, and is to be multiplied by both coverages. The adsorbate's atoms vibrate harmonically on a rigid slab, with imaginary modes and those under 50 cm⁻¹ raised to that, which understates the entropy of what is loosely bound.", "°C": [200, 300, 400], "forward": {"rev-vdW-DF2_zero_point_change_to_the_top_eV": -0.16, "rev-vdW-DF2_prefactor_over_the_top_at_300_°C_per_s": "6.0e+12", "log10_rate_constant_per_s": {"rev-vdW-DF2": [4.2, 5.8, 6.9], "r²SCAN+rVV10": [2.7, 4.5, 5.8], "optB88-vdW": [3.7, 5.4, 6.5], "RPBE": [3.0, 4.8, 6.0], "range": [1.5, 1.3, 1.1], "range_without_RPBE": [1.5, 1.3, 1.1]}}, "backward": {"rev-vdW-DF2_zero_point_change_to_the_top_eV": -0.04, "rev-vdW-DF2_prefactor_over_the_top_at_300_°C_per_s": "7.0e+12", "log10_rate_constant_per_s": {"rev-vdW-DF2": [6.0, 7.2, 8.1], "r²SCAN+rVV10": [5.1, 6.5, 7.5], "optB88-vdW": [5.4, 6.8, 7.7], "RPBE": [6.0, 7.2, 8.1], "range": [0.9, 0.7, 0.6], "range_without_RPBE": [0.9, 0.7, 0.6]}}}, "in_rev-vdW-DF2": {"apart": {"CHNH2*": "C to 1 Si and 1 Zr; N to 1 Zr", "CNH2*": "C to 1 Si and 2 Zr; N to 1 Zr", "H*": "H to 1 Si and 1 Zr"}, "along_the_path": {"before": {"eV_against_the_top_on_the_structures_mesh": -0.76, "parting_C1–H2_Å": 1.12, "bonded": "C to 1 Si and 2 Zr; N to 1 Zr"}, "top": {"eV_against_the_top_on_the_structures_mesh": 0.0, "parting_C1–H2_Å": 1.59, "bonded": "C to 1 Si and 2 Zr; H to 1 Zr; N to 1 Zr"}, "after": {"eV_against_the_top_on_the_structures_mesh": -0.59, "parting_C1–H2_Å": 2.68, "bonded": "C to 1 Si and 2 Zr; H to 1 Si and 1 Zr; N to 1 Zr"}}, "at_the_top": {"bonds_to_the_slab_Å": {"C1–Si(s)": [1.87], "C1–Zr(s)": [2.28, 2.39], "H2–Zr(s)": [1.98], "N3–Zr(s)": [2.44]}, "own_bonds_Å": {"C1–N3": 1.42, "N3–H4": 1.02, "N3–H5": 1.02}, "bader_charge_e": -1.32, "bader_charges_e": {"C1": -0.84, "H2": -0.15, "N3": -1.1, "H4": 0.39, "H5": 0.39}, "work_function_eV": {"clean": 4.95, "with_it": 4.24}, "d_band_centre_of_the_bonded_atoms_when_clean_eV": 1.3, "largest_move_of_a_slab_atom_Å": 0.27, "wavenumbers_cm-1": "1173i 204 248 354 386 509 539 720 726 1126 1153 1514 1561 3306 3411", "structure_Å": "C1 0.00 0.00 0.49; H2 1.59 0.13 0.48; N3 -0.14 -1.16 1.29; H4 0.72 -1.63 1.58; H5 -0.84 -1.13 2.04; Zr(s) -0.87 -1.67 -0.98; Zr(s) 1.09 1.25 -1.08; Si(s) -1.53 1.01 0.12"}}, "run_times": ["a search for a fragment's poses with the learned potential PET-MAD (59 atoms): 106 s on 16 vCPUs (AMD EPYC).", "a search for a step's saddles with the learned potential PET-MAD (59 atoms): 618 s on 16 vCPUs (AMD EPYC).", "rev-vdW-DF2 search for a saddle and its ends in our DFT code, with the learned potential PET-MAD choosing the steps (59 atoms): 265 s on 16 vCPUs (AMD EPYC).", "rev-vdW-DF2 relaxation of a slab in our DFT code (54 atoms): 18 s on 16 vCPUs (AMD EPYC).", "rev-vdW-DF2 single point on a slab in our DFT code, with a search for lower electronic states, 3 runs (54 to 59 atoms): 11 to 186 s each on 16 vCPUs (AMD EPYC, Intel Xeon).", "r²SCAN+rVV10 single point on a slab in our DFT code, with a search for lower electronic states, 2 runs (54 to 59 atoms): 62 to 105 s each on 16 vCPUs (AMD EPYC, Intel Xeon).", "optB88-vdW single point on a slab in our DFT code, with a search for lower electronic states, 2 runs (54 to 59 atoms): 27 to 50 s each on 16 vCPUs (AMD EPYC, Intel Xeon).", "RPBE single point on a slab in our DFT code, with a search for lower electronic states, 2 runs (54 to 59 atoms): 16 to 108 s each on 16 vCPUs (AMD EPYC, Intel Xeon).", "searches for saddles and their ends with a learned potential, and not DFT (59 atoms): 28 s on one shared H100.", "rev-vdW-DF2 force constants of an adsorbate by finite differences in our DFT code (59 atoms): 346 s on 16 vCPUs (Intel Xeon)."]}